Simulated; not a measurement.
{"formula": "CdGa4Sb4Se", "space_group": "R3m", "property": "surface energy and band edges", "of": {"face": "(0 1 -1 2)", "terminations": ["Sb, with Cd at 0.39 Å, Sb at 0.74 Å, Ga at 1.11 Å and Sb at 1.48 Å beneath it as cut", "Ga, with Se at 0.34 Å beneath it as cut"]}, "method": {"name": "r²SCAN+rVV10 on a slab", "program": "dft"}, "notes": ["The cut breaks 5.2 Ga–Sb (2.63 to 2.64 Å) and 2.6 Cd–Se (2.69 Å) bonds per nm², for the two new faces together.", "The slab's two sides differ, so its energy and stress are their means, and any pair of numbers is in the order of the terminations.", "The slab is bare and stoichiometric. A learned potential (PET-OMat) chose its cut.", "The values leave out spin–orbit coupling.", "The remaining notes are on the crystal's structure and ground state.", "The ground state's two gaps alone don't show whether spin–orbit coupling has inverted the bands.", "With spin–orbit coupling a gap in r²SCAN+rVV10 is usually too narrow, unless the bands are inverted, so it needn't be nearer the real one than the gap without."], "caution": "Some of these results are doubtful; see the notes after them.", "values": {"mean_surface_energy_J_per_m2": null, "ionisation_energy_eV": null, "electron_affinity_eV": null}, "structure": {"cell": {"a": 4.312, "c": 53.007}, "sites": [["Cd", "3a", 0, 0, 0], ["Ga", "3a", 0, 0, 0.1981], ["Ga", "3a", 0, 0, 0.3986], ["Ga", "3a", 0, 0, 0.5979], ["Ga", "3a", 0, 0, 0.7982], ["Sb", "3a", 0, 0, 0.1481], ["Sb", "3a", 0, 0, 0.5479], ["Sb", "3a", 0, 0, 0.7481], ["Sb", "3a", 0, 0, 0.9478], ["Se", "3a", 0, 0, 0.3526]], "relaxed_in": "r²SCAN+rVV10", "starting_structure": "a calculated one, made by putting other elements into a structure from the Materials Project or the Crystallography Open Database and relaxing it with the learned potential PET-OMat", "slab": {"atoms": 50, "thickness_A": 18.5, "surface_cell": {"a": 4.31, "b": 17.84, "gamma": 90.0}}}, "ground_state": {"method": "r²SCAN+rVV10", "program": "dft", "energy_above_hull_meV_per_atom": 7, "magnetic_order": "none"}, "notes_on_the_results": {"notes": ["As cut, the slab seems to have an electric field inside, from a polar cut or from charge that passes between its sides, and it wasn't relaxed. Another termination of this face needn't have one. Such a field tilts a slab's levels, and makes its energy depend on its thickness. So its figures are unreliable, and none is given as a value.", "The remaining notes are on the crystal's structure and ground state.", "In r²SCAN+rVV10, a gap as narrow as this crystal's is often half the real one, or less."], "on_the_method": {"known_error": "None applies, since it gives no value."}}, "run_times": {"this_property": ["The learned potential PET-OMat, first guess at the structure, which DFT may not use (10 atoms): 9 s on 4 vCPUs (AMD EPYC).", "The learned potential PET-OMat, screening and relaxations of candidate slabs, 5 runs (at most 128 atoms): from 18 s (1 face) to 7.5 min (14 faces) on 16 vCPUs, summing to 12 min.", "r²SCAN+rVV10 relaxation in a fixed cell, 4 runs (6 k-points, cell with vacuum): from 47 s (50 atoms, 4 steps) to 2.5 min (80 atoms, 4 steps) on 16 vCPUs (AMD EPYC), summing to 6.5 min.", "r²SCAN+rVV10 single point, 9 runs: from 13 s (10 atoms, 98 k-points) to 3.0 min (10 atoms, 676 k-points) on 4 vCPUs, summing to 11 min.", "r²SCAN+rVV10 single point, 25 runs: from 19 s (20 atoms, 49 k-points, cell with vacuum) to 14 min (100 atoms, 28 k-points, cell with vacuum) on 16 vCPUs, summing to 1.7 h.", "r²SCAN+rVV10 single point (160 atoms, 14 k-points, cell with vacuum): 11 min on 32 vCPUs (AMD EPYC).", "r²SCAN+rVV10 single point with band energies, 2 runs (80 atoms, cell with vacuum): 4.6 min (7 k-points, bands at 15 k-points) and 6.6 min (8 k-points, bands at 17 k-points) on 16 vCPUs (AMD EPYC).", "r²SCAN+rVV10 single point with band energies, 2 runs (10 atoms, bands at 1 k-point): 10 s (64 k-points) and 17 s (100 k-points) on 4 vCPUs.", "HSE06 single point with band energies (10 atoms, 64 k-points, bands at 3 k-points): 59 s on 16 vCPUs (AMD EPYC).", "HSE06 single point (50 atoms, 3 k-points, cell with vacuum): 37 min on 16 vCPUs (AMD EPYC).", "HSE06 single point (50 atoms, 4 k-points, cell with vacuum): 50 min on 32 vCPUs (AMD EPYC).", "Together these used 79 vCPU-hours.", "These runs were for 10 cuts of its faces together."]}}